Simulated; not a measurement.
{"formula": "BaPtO3", "space_group": "C2/m", "property": "orbital make-up of the electronic states", "method": {"name": "r²SCAN, with Löwdin's projections of the states", "program": "our DFT code", "known_error": "In our tests on 61 crystals, our DFT code and VASP agreed within 0.05 eV on a centre and 1 point on a share nine times in ten, but another choice of orbitals often changes a share by 10 to 60% of itself, and typically moves a centre by 0.1 eV, or by 0.3 for an early metal's d and 0.7 for a metal's p."}, "notes": ["Our DFT code projects the states on free atoms' orbitals, made orthogonal by Löwdin's method, and our own script averages over energy, so counts and shares are approximate.", "A shell's centre is the mean energy of the middle 80% of its filled states, over all its element's atoms, and its marks are the means around their 10% and 90% points. Its count includes its share of the bonds, so a formally empty shell has one too.", "What a shell has below the lowest energy that is counted, as in the 2s bands of N, O and F, is left out, so its count can be short.", "Energies are from the valence-band top, and states are counted down to −12 eV, or −17 for Ba 5p. A shell may have gaps between its marks, so its centre is a mean and needn't be a level. Weight in a distant band can pull a mark far out, and the centre too.", "The shares of the highest filled and the lowest empty state are means over any states that are degenerate with them. Those within 0.3 eV can differ, since a flatter band nearby can outweigh that state.", "The rest of the states lies in shells that aren't named, such as most elements' outer s, or in no orbital, as between the atoms. Most metals' empty p shells aren't projected on, so their neighbours' counts and shares take in part of that weight.", "The empty d shell of Ba is projected on for the shares, and not for the counts.", "The d shell of Ba is wide enough to take in part of the neighbours' states, so its weight in the filled states can be too high.", "These states are calculated without spin–orbit coupling, which would split Ba 5p and Pt 5d.", "The remaining notes are on the crystal's structure and ground state.", "In our tests on compounds of Rh, Ir, Pd, Pt or Au with oxygen or a halogen, the gap in r²SCAN was typically 30 to 50% narrower than HSE06's, which may itself be too wide.", "With spin–orbit coupling a gap in r²SCAN is usually too narrow, so it needn't be nearer the real one than the gap without."], "caution": "The crystal's structure or ground state is in some doubt; see the notes after the results.", "values": {"filled_shells": {"Ba 5p": {"electrons_per_atom": 5.9, "centre_eV": -11.85, "lower_mark_eV": -12.2, "upper_mark_eV": -10.9}, "Pt 5d": {"electrons_per_atom": 7.7, "centre_eV": -3.96, "lower_mark_eV": -6.6, "upper_mark_eV": -0.7}, "O 2p": {"electrons_per_atom": 5.0, "centre_eV": -3.4, "lower_mark_eV": -6.3, "upper_mark_eV": -1.1}}, "shares_within_0.3_eV_of_the_valence_band_top_percent": {"O 2p": 56, "Pt 5d": 40, "Ba 5d": 2, "the rest": 2}, "shares_within_0.3_eV_of_the_conduction_band_bottom_percent": {"Pt 5d": 45, "O 2p": 37, "Ba 5d": 7, "the rest": 10}, "shares_of_the_highest_filled_state_percent": {"O 2p": 57, "Pt 5d": 40, "Ba 5d": 1, "the rest": 2}, "shares_of_the_lowest_empty_state_percent": {"Pt 5d": 45, "O 2p": 33, "Ba 5d": 13, "the rest": 9}}, "structure": {"cell": {"a": 10.056, "b": 5.668, "c": 5.547, "beta": 103.01}, "sites": [["Ba", "4i", 0.3301, 0, 0.2693], ["Pt", "2a", 0, 0, 0], ["Pt", "2c", 0, 0, 0.5], ["O", "4i", 0.1521, 0, 0.8133], ["O", "8j", 0.0766, 0.227, 0.2836]], "relaxed_in": "r²SCAN", "starting_structure": "a calculated one from the Open Quantum Materials Database"}, "ground_state": {"method": "r²SCAN", "program": "our DFT code", "energy_above_hull_meV_per_atom": 24, "magnetic_order": "none"}, "notes_on_the_results": {"notes": ["The highest energy at which Ba 5p holds most of the states is −11.57 eV, and the next band begins 3.60 eV above that.", "The remaining notes are on the crystal's structure and ground state.", "The crystal lies 24 meV per atom above another structure of this formula, one built by analogy with a form of BaMnO₃, in space group P6_3cm."]}, "run_times": {"this_property": ["Our DFT code, r²SCAN single point with density of states, 2 runs (10 atoms, 5×5×5 k-mesh, 1,440-point k-mesh for the density of states): 21 to 22 s each on 16 vCPUs (AMD EPYC).", "Of these, the runs added for the analysis of the shells (methods run: r²SCAN) used 5.9 vCPU-minutes.", "Of these, the runs added for the analysis of the band edges (methods run: r²SCAN) used 5.6 vCPU-minutes.", "A calculation may also rest on runs that weren't added for it."]}}